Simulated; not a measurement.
{"formula": "HfZr2TiN4", "space_group": "P2/m", "property": "relaxed structure and formation energy", "method": {"name": "r²SCAN", "program": "dft", "known_error": "On compounds other than oxides and halides in our tests, it missed measured formation enthalpies by 0.06 eV per atom and volumes by 1.6% on average. Its competing phases and elements may have used any of our builds. Put on one zero, their energies agreed within 0.13 meV per atom in nine of ten, but about one magnetic run in fifty ended in another state."}, "notes": ["A learned potential took the relaxation's first steps, and DFT finished it. No distortion of lower symmetry was looked for, except any that an order of spins or orbitals brings, so the crystal may be unstable against one.", "The values with spin–orbit coupling rest on a further run, with no atom moved. All the others leave it out.", "The hull is built from a list of measured and predicted phases of these elements, in the same method. Most of those were relaxed by a learned potential and then loosely by DFT, which in a few left the potential's cell as it was.", "In our tests the cohesive energies of 22 transition metals missed by 0.4 eV per atom on average, and a compound carries its elements' errors in proportion.", "The states at the Fermi level are averaged over about 0.1 eV.", "A label such as Zr1 counts that element's sites, in the structure's order.", "Our list of phases has no other structure of this formula, so none was compared."], "structure": {"cell": {"a": 5.489, "b": 3.178, "c": 5.515, "beta": 109.43}, "sites": [["Hf", "1a", 0, 0, 0], ["Zr", "1f", 0, 0.5, 0.5], ["Zr", "1g", 0.5, 0, 0.5], ["Ti", "1e", 0.5, 0.5, 0], ["N", "2m", 0.258, 0, 0.7634], ["N", "2n", 0.2497, 0.5, 0.2389]], "relaxed_in": "r²SCAN", "before_relaxation": {"source": "a calculated one from the Alexandria database", "space_group": "P2/m", "cell": {"a": 5.514, "b": 3.184, "c": 5.564, "beta": 109.37}, "sites": [["Hf", "1a", 0, 0, 0], ["Zr", "1f", 0, 0.5, 0.5], ["Zr", "1g", 0.5, 0, 0.5], ["Ti", "1e", 0.5, 0.5, 0], ["N", "2m", 0.2587, 0, 0.7664], ["N", "2n", 0.2482, 0.5, 0.2361]]}}, "values": {"formation_energy_eV_per_atom": -1.898, "energy_above_hull_meV_per_atom": 60, "cohesive_energy_eV_per_atom": 7.1, "band_gap_eV": 0.0, "states_at_fermi_level_per_eV_per_atom": 0.35, "unenhanced_sommerfeld_coefficient_mJ_per_K2_per_mol_of_atoms": 0.83, "density_g_per_cm3": 8.51, "volume_Å3_per_atom": 11.34, "magnetic_order": "none", "formation_energy_with_spin_orbit_eV_per_atom": -1.897, "band_gap_with_spin_orbit_eV": 0.0, "states_at_fermi_level_with_spin_orbit_per_eV_per_atom": 0.35, "dimensions_of_bonding": 3, "is_polar": false, "nearest_neighbours_Å": {"Ti–N": 2.2, "Hf–N": 2.22, "Zr–N": 2.27}, "neighbours": {"Hf": "6 N at 2.22 Å, 4 Ti at 3.17 Å, 6 Zr at 3.18 Å and 2 Hf at 3.18 Å [HfN₆ octahedron]", "Zr1": "6 N (2 at 2.29 and 4 at 2.30 Å), 6 Zr (4 at 3.17 and 2 at 3.18 Å), 2 Ti at 3.18 Å and 4 Hf at 3.18 Å [ZrN₆ octahedron]", "Zr2": "6 N at 2.27 Å, 6 Zr (4 at 3.17 and 2 at 3.18 Å), 2 Hf at 3.18 Å and 4 Ti at 3.18 Å [ZrN₆ octahedron]", "Ti": "6 N at 2.20 Å, 4 Hf at 3.17 Å, 6 Zr at 3.18 Å and 2 Ti at 3.18 Å [TiN₆ octahedron]", "N1": "2 Ti at 2.20 Å, 1 Hf at 2.22 Å and 3 Zr (1 at 2.27 and 2 at 2.30 Å)", "N2": "1 Ti at 2.20 Å, 2 Hf at 2.22 Å and 3 Zr (2 at 2.27 and 1 at 2.29 Å)"}, "lowest_mixture_of_other_formulas": [{"formula": "HfZrN2", "space_group": "P6_3/mmc", "share_of_atoms": 0.5, "formation_energy_eV_per_atom": -1.97, "structure_is_from": "Alexandria"}, {"formula": "TiN", "space_group": "Fm-3m", "share_of_atoms": 0.25, "formation_energy_eV_per_atom": -1.943, "structure_is_from": "the Materials Project"}, {"formula": "ZrN", "space_group": "P6_3/mmc", "share_of_atoms": 0.25, "formation_energy_eV_per_atom": -1.953, "structure_is_from": "our own calculations"}], "energy_above_that_mixture_meV_per_atom": 60}, "notes_on_the_results": {"notes": ["Through its 6 N, Hf shares edges with 2 Hf, 6 Zr and 4 Ti, and corners with 6 Zr. Through its 6 N, Zr1 shares edges with 4 Hf, 6 Zr and 2 Ti, and corners with 6 Ti. Through its 6 N, Zr2 shares edges with 2 Hf, 6 Zr and 4 Ti, and corners with 6 Hf. Through its 6 N, Ti shares edges with 4 Hf, 6 Zr and 2 Ti, and corners with 6 Zr.", "The formation energy is relative to hcp Hf, ω-Zr (lower in r²SCAN than its usual form), ω-Ti (lower in r²SCAN than its usual form) and N₂ molecules.", "The ZrN in the mixture lies 16 meV per atom below a measured form, which is in space group Fm-3m (COD 1538058).", "No lower state came from starting with parallel or opposed spins."]}, "run_times": {"relaxation_and_ground_state": ["The learned potential PET-MAD, first guess at the structure, which DFT may not use (8 atoms): 17 s on 4 vCPUs (AMD EPYC).", "r²SCAN single point, 7 runs (8 atoms): from 10 s (336 k-points, light settings) to 19 s (336 k-points, spin-polarised, light settings) on 4 vCPUs (AMD EPYC), summing to 1.8 min.", "r²SCAN single point, 6 runs: from 10 s (16 atoms, 168 k-points, spin-polarised, light settings) to 26 s (16 atoms, 192 k-points, spin-polarised, light settings) on 16 vCPUs (AMD EPYC), summing to 83 s.", "r²SCAN relaxation, 2 runs (8 atoms): 11 s (384 k-points, 5 steps) and 13 s (960 k-points, 4 steps) on 16 vCPUs (AMD EPYC).", "r²SCAN single point with band energies (8 atoms, 432 k-points, bands at 694 k-points): 11 s on 16 vCPUs (AMD EPYC).", "r²SCAN single point with density of states (8 atoms, 250 k-points, 2,000-point k-mesh for the density of states): 10 s on 16 vCPUs (AMD EPYC).", "r²SCAN+SOC single point with density of states (8 atoms, 250 k-points, 2,000-point k-mesh for the density of states): 33 s on 16 vCPUs (AMD EPYC).", "Together these used 51 vCPU-minutes."]}}